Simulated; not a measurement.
{"formula": "Co8Ga", "space_group": "I4/mmm", "property": "optical response and colour of a metal", "method": {"name": "r²SCAN", "program": "dft", "known_error": "In our tests on 21 metals, its reflectance near 633 nm missed the measured one by 4 percentage points in the median, but by 19 to 28 in copper, TiN and AuAl₂, and in an earlier test by 38 in VN."}, "notes": ["The spectrum is that of independent particles, without local fields or spin–orbit coupling. The free electrons' damping isn't calculated, but taken as 0.1 eV. The transitions between bands are smeared by 0.1 eV, and their lifetimes, which would smooth peaks and dips, are left out.", "A reflectance is a flat surface's at normal incidence, and the colour is that of its mirror reflection in daylight. They and ε are means over polarisations. The film is free-standing and has that mean ε, and the sunlight is AM1.5G. The sphere is far smaller than the wavelength, and a value for a range is a mean over photon energy. The dip is the lowest clear local minimum from 390 to 750 nm, and its place is only rough.", "These are the figures of the magnetic order that is given, and can change much with that order. The plasma energy and colour can be far off if the moments are false.", "The lowest plasmon is taken as the first energy at which ε₁ rises through zero with an ε₂ under 2, or under 5 if that zero is sharp. The strongest peak of energy loss can lie far higher. Over 8 eV ε₁ often grazes zero, so the plasmon can be many eV wide, and another zero could have counted. Its energy hasn't been tested against measurement.", "The remaining notes are on the crystal's structure and ground state.", "r²SCAN puts the magnetic metals Cr, Fe and Co too low in energy beside many of their compounds, so one that has been made can seem unstable, most of all where that element is among its competing phases.", "r²SCAN can give a metal moments that are too large, or that the real one lacks, and can choose the wrong order."], "structure": {"cell": {"a": 7.51, "c": 3.543}, "sites": [["Co", "8h", 0.3279, 0.3279, 0], ["Co", "8i", 0.3391, 0, 0], ["Ga", "2a", 0, 0, 0]], "relaxed_in": "r²SCAN", "starting_structure": "a calculated one from the Alexandria database"}, "values": {"unscreened_plasma_energy_of_free_electrons_eV": 5.56, "least_unscreened_plasma_energy_over_polarisations_eV": 5.1, "polarisation_of_plasmon_and_onset": "along c", "lowest_plasmon_eV": 13.09, "interband_onset_eV": null, "reflectance_percent": {"450 nm": 59, "550 nm": 65, "633 nm": 68, "650 nm": 68}, "permittivity_at_633_nm": {"ε1": -12, "ε2": 22}, "dip_in_reflectance": {"wavelength_nm": 420, "reflectance_percent": 52}, "interband_ε2": {"0.5 eV": 128, "0.75 eV": 56, "1 eV": 40, "1.25 eV": 28, "1.5 eV": 26, "2 eV": 21, "3 eV": 13, "5 eV": 4.8}, "plasmonic_quality_−ε1/ε2_at_633_nm": 0.55, "colour_CIELAB": {"L*": 84, "a*": -1, "b*": 6, "C*": 6}, "sunlight_absorbed_by_an_opaque_piece_percent": 30, "daylight_through_a_10_nm_film_percent": 21, "width_of_hyperbolic_range_eV": 0.0, "absorption_of_a_small_sphere_in_water_um2_per_um3": {"400 to 700 nm": 16, "700 to 1350 nm": 3.8}, "mean_interband_ε2_from_800_to_2500_nm": 47}, "ground_state": {"method": "r²SCAN", "program": "dft", "energy_above_hull_meV_per_atom": 23, "magnetic_order": "ferromagnetic"}, "notes_on_the_results": {"notes": ["The free electrons' plasma energy is 5.56 eV (5.1 across c and 6.4 along c). The plasmon is given for light polarised along c, where the crystal conducts best. That polarisation's ε₁ first rises through zero at 6.07 eV, but with an ε₂ of 5.2 that is too damped to count as a plasmon. The lowest zero that is sharp, or has little loss, is the plasmon at 13.09 eV.", "Up to 8 eV, the mean ε₂ of the transitions between bands has a local peak of 6.0 at 6.9 eV. For light polarised along c, the ε₂ of the transitions between bands is already over 1 at 0.3 eV, the lowest energy that is looked at, so no onset is given. A clear window, in which it stays under 1 just above the plasmon, is looked for only where the plasmon lies under 5 eV.", "Between 0.5 and 5 eV, a small sphere of it in water absorbs with its most prominent peak at 4.93 eV, where its cross-section for each volume is 104 μm² per μm³ and ε is −2.6 + 4.8i for the polarisation that absorbs most. The sphere's plasmon needs ε₁ near −3.5 and a small ε₂.", "From 6.08 eV to 6.22 eV, ε₁ is negative for one polarisation and positive for another. But to count as hyperbolic it has to be larger in size than ε₂ in both, and no such range is 0.05 eV wide. Within that stretch it comes nearest at 6.14 eV, where ε is −0.18 + 5.1i across c and 0.18 + 5.4i along c."]}, "run_times": {"this_property": ["r²SCAN single point with independent-particle optics (9 atoms, 1,029 k-points, 74 empty bands, spin-polarised): 69 min on 4 vCPUs (AMD EPYC)."]}}